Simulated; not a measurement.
{"material": "amorphous SiO₂/largely crystalline HfO₂ with an oxide layer of Y", "family": "dipole layers between amorphous silica and largely crystalline hafnia", "design": {"dopant": "Y", "codopant": null, "share": 50}, "added_cations_1e14_per_cm2": {"Y": 7.26}, "method": "Learned potentials made this structure. NEP89 quenched the two films, and PET-MAD relaxed them, and then, with every mass set to 25 u, melted the middle of the stack at 5000 K, held it at 3200 K for 4.5 ps, cooled it to 1400 K in 9 ps and then to 100 K, and relaxed it. r²SCAN at 500 eV (PAW, Γ point, dipole correction) then relaxed it for up to 12 steps, towards 0.12 eV/Å. Atoms tagged 0 stayed where the potentials put them, and those tagged 2 moved as one body. The undoped stacks' and crystalline oxides' values were calculated beforehand in the DFT code, with the same PAW files. A threshold shift is the vacuum step of a blank, which is the same stack with a layer of HfO₂, less this stack's.", "check_against_measurements": "This method missed its check: for six elements, differences between mean shifts were 0.32 V off, where 0.25 was allowed and predicting no change gives 0.44. That supports a large change's direction, and not its size. The other quantities are unchecked. Measured with Y alone, in other stacks: −0.14 V for 0.1 nm of its oxide, and −0.22 V for 0.7 nm (Zheng et al., IEEE Transactions on Electron Devices, 2022).", "limits": "There is no silicon channel, gate metal or fixed charge, and the layer was put at the interface by hand. The potentials have no explicit long-range electrostatics. PET-MAD's energies favour large dipoles more than r²SCAN's do, so it probably exaggerates differences between layers. The slab's free faces can set its gap. The melt's height is fixed by an assumed volume for each oxide, which the added thickness mostly repeats.", "note": "This is one small glass. Its step scatters from glass to glass by 0.6 to 1.2 V, depending on the layer, so only the mean of many is a prediction. A state's shares are as the DFT code divides it among the atoms, and another division would give other shares.", "zero_of_the_shifts": "The blank only adds HfO₂ to HfO₂, which should shift nothing, yet its vacuum step lies 0.26 ± 0.05 V from that of the stack with no layer, for an unknown cause. So the zero of these shifts is unsure by about that much, and those from the blank were mostly more negative than the measured ones.", "threshold_shift_of_all_cells_V": {"mean": -0.468, "standard_error": 0.07, "cells": 128, "mean_from_the_stack_with_no_layer": -0.203}, "r2SCAN": {"vacuum_step_hafnia_less_silica_eV": -0.938, "slab_gap_eV": 3.933, "highest_filled_state_shares": {"O": 0.96, "Si": 0.0, "Hf": 0.04, "Y": 0.0}, "lowest_empty_state_shares": {"O": 0.52, "Si": 0.01, "Hf": 0.33, "Y": 0.14}, "threshold_shift_V": -0.153, "largest_force_left_eV_per_angstrom": 0.102, "dopants": {"Y": {"effective_coordination_number": 5.6, "oxygen_bond_angstrom": 2.271, "share_of_its_oxygens_on_Si": 0.33, "share_of_its_oxygens_on_Hf": 0.73}}, "Si_O_Si_bridges": 43, "oxygens_on_one_Si": 10, "O_O_bonds": 0}, "structure_from_the_learned_potentials": {"cell_angstrom": [10.5, 10.5, 29.0], "elements": "O O O Si O O Si Si O O O O O O Si O O Si Si O O O Si O O Si Si Si Si O O O Si Si O O O O O O O O O Si O Si O O O O O O Si Si Si O Si O Si O Si O O Si O Si Si O O O O O O O Hf Hf O O O Hf O O O Hf O Hf Hf O O O O Hf O Hf O O Hf O Hf O Hf O O Hf O Hf O O O O O O Hf O O O O Hf Hf Hf O O O O O Hf O Hf O O O Hf Hf Hf O O Hf O Hf O O O O O O Y Y O O Y Y Y O O Y O O Y O Y O O O O", "tags": "01010100010011000111100111110000001010000111001100110011100000001111001121211112211112222111111121111222212212222111221122211112121121122122112111111111111111111111", "positions_angstrom": [[1.491, 1.993, 8.77], [2.186, 4.12, 10.111], [9.067, 2.102, 5.264], [3.442, 0.251, 15.581], [9.126, 8.83, 7.422], [10.17, 8.881, 12.176], [10.117, 4.784, 8.146], [3.852, 3.66, 6.433], [1.049, 8.034, 7.489], [2.636, 7.976, 13.043], [8.272, 7.332, 5.422], [5.706, 0.946, 7.991], [7.313, 2.197, 9.702], [0.308, 10.157, 8.988], [5.2, 6.271, 7.048], [8.322, 10.027, 5.227], [3.523, 3.583, 7.994], [0.591, 1.033, 9.749], [2.088, 4.268, 11.711], [0.521, 4.279, 12.146], [7.784, 8.063, 11.184], [2.605, 4.09, 5.521], [10.39, 8.672, 8.425], [1.562, 0.788, 11.094], [8.503, 3.882, 11.424], [8.346, 2.325, 10.946], [6.663, 9.206, 10.913], [9.772, 4.864, 11.281], [1.323, 4.971, 5.896], [8.034, 4.657, 5.618], [4.728, 7.453, 6.042], [4.507, 6.543, 8.495], [7.152, 0.854, 8.743], [3.943, 8.838, 6.338], [3.304, 7.662, 10.53], [4.949, 4.838, 6.344], [9.506, 6.332, 11.85], [9.481, 3.463, 7.442], [6.614, 1.457, 5.546], [8.233, 0.871, 7.524], [0.058, 4.29, 5.156], [7.407, 10.22, 9.849], [2.736, 2.924, 12.357], [4.197, 7.987, 9.203], [1.112, 4.947, 7.524], [1.286, 8.006, 5.876], [10.125, 4.841, 9.717], [3.706, 1.984, 10.127], [4.82, 10.1, 5.911], [6.773, 6.34, 7.309], [5.029, 7.342, 15.554], [10.027, 7.802, 9.728], [9.26, 3.594, 5.825], [5.319, 1.043, 6.401], [2.746, 2.934, 9.192], [3.539, 1.73, 14.905], [3.0, 1.538, 11.521], [9.29, 6.03, 7.507], [9.034, 8.709, 5.798], [0.013, 8.662, 5.148], [8.076, 6.075, 6.425], [2.578, 8.879, 5.488], [1.52, 6.485, 5.399], [8.101, 0.973, 5.901], [5.486, 8.672, 9.906], [3.533, 7.064, 12.056], [9.399, 7.856, 11.245], [9.78, 1.74, 10.39], [3.565, 8.89, 7.917], [4.25, 2.17, 6.005], [3.705, 0.5, 12.468], [7.864, 1.682, 12.373], [6.809, 5.312, 23.145], [6.964, 8.786, 16.65], [4.097, 5.549, 23.245], [4.172, 8.553, 19.53], [2.736, 2.768, 17.645], [5.566, 4.996, 16.564], [0.006, 5.115, 17.675], [4.213, 1.646, 23.285], [8.121, 0.197, 23.287], [5.438, 1.913, 17.17], [4.623, 3.329, 19.639], [9.247, 8.605, 19.427], [10.494, 0.836, 13.974], [6.878, 7.239, 22.459], [1.315, 3.505, 21.676], [5.175, 7.262, 23.678], [10.395, 3.429, 23.265], [8.017, 10.144, 18.847], [2.74, 6.754, 20.217], [8.869, 1.762, 14.148], [7.996, 5.222, 17.378], [1.388, 10.29, 18.216], [8.109, 1.324, 20.952], [2.866, 5.366, 17.662], [9.471, 9.019, 23.08], [2.002, 4.085, 19.884], [6.547, 6.773, 17.211], [2.729, 8.62, 18.228], [9.252, 1.38, 19.254], [7.937, 7.997, 23.852], [8.224, 6.122, 21.314], [9.087, 5.048, 22.839], [5.604, 1.895, 21.852], [0.978, 3.5, 18.277], [2.627, 2.055, 22.203], [4.807, 5.336, 21.43], [2.499, 0.725, 19.717], [2.243, 4.961, 22.682], [2.892, 10.438, 23.444], [8.396, 8.952, 21.37], [6.299, 3.817, 21.697], [9.682, 3.38, 19.311], [3.228, 9.298, 21.154], [7.232, 4.196, 20.021], [10.17, 6.708, 23.325], [4.086, 8.876, 22.914], [6.735, 0.185, 17.359], [4.059, 1.652, 18.71], [4.544, 3.596, 23.76], [5.405, 10.456, 23.405], [7.932, 3.236, 22.743], [7.369, 0.849, 15.126], [10.433, 7.007, 19.889], [8.823, 5.318, 19.463], [8.96, 3.53, 15.099], [9.298, 1.741, 22.622], [0.358, 1.53, 17.878], [0.119, 0.291, 23.232], [5.122, 6.878, 18.785], [5.494, 5.592, 14.396], [6.741, 0.056, 21.779], [3.839, 5.213, 19.408], [0.073, 10.229, 19.899], [2.79, 7.289, 23.14], [1.6, 0.159, 21.711], [3.542, 5.312, 14.67], [1.207, 6.766, 21.933], [5.712, 8.71, 21.512], [0.235, 1.818, 21.147], [10.415, 5.008, 21.297], [0.749, 8.735, 22.048], [5.23, 10.276, 18.909], [0.04, 8.81, 17.811], [2.773, 7.366, 15.161], [3.809, 3.658, 16.019], [6.255, 9.775, 12.388], [5.798, 3.517, 14.429], [9.487, 5.64, 15.698], [5.471, 1.322, 13.669], [7.106, 3.366, 16.514], [7.936, 7.201, 18.771], [8.028, 1.768, 17.673], [6.415, 8.659, 14.474], [7.387, 6.517, 15.003], [5.03, 6.844, 12.752], [1.34, 9.904, 13.038], [0.81, 6.811, 15.789], [1.275, 6.906, 18.119], [2.34, 9.683, 15.055], [4.963, 10.194, 15.201], [2.862, 5.591, 12.065], [3.118, 0.375, 17.157]]}, "structure_after_r2SCAN": {"cell_angstrom": [10.5, 10.5, 29.0], "elements": "O O O Si O O Si Si O O O O O O Si O O Si Si O O O Si O O Si Si Si Si O O O Si Si O O O O O O O O O Si O Si O O O O O O Si Si Si O Si O Si O Si O O Si O Si Si O O O O O O O Hf Hf O O O Hf O O O Hf O Hf Hf O O O O Hf O Hf O O Hf O Hf O Hf O O Hf O Hf O O O O O O Hf O O O O Hf Hf Hf O O O O O Hf O Hf O O O Hf Hf Hf O O Hf O Hf O O O O O O Y Y O O Y Y Y O O Y O O Y O Y O O O O", "tags": "01010100010011000111100111110000001010000111001100110011100000001111001121211112211112222111111121111222212212222111221122211112121121122122112111111111111111111111", "positions_angstrom": [[1.491, 1.993, 8.77], [2.109, 4.046, 10.076], [9.067, 2.102, 5.264], [3.333, 0.011, 15.357], [9.126, 8.83, 7.422], [9.994, 8.863, 12.123], [10.117, 4.784, 8.146], [3.852, 3.66, 6.433], [1.049, 8.034, 7.489], [2.402, 7.658, 12.897], [8.272, 7.332, 5.422], [5.706, 0.946, 7.991], [7.315, 2.192, 9.704], [0.318, 10.146, 8.95], [5.2, 6.271, 7.048], [8.322, 10.027, 5.227], [3.523, 3.583, 7.994], [0.593, 1.017, 9.709], [2.184, 4.22, 11.667], [0.648, 4.427, 12.158], [7.707, 7.945, 11.042], [2.605, 4.09, 5.521], [10.39, 8.672, 8.425], [1.534, 0.72, 11.044], [8.62, 3.797, 11.484], [8.38, 2.28, 10.929], [6.653, 9.151, 10.806], [9.832, 4.841, 11.289], [1.323, 4.971, 5.896], [8.034, 4.657, 5.618], [4.728, 7.453, 6.042], [4.507, 6.543, 8.495], [7.152, 0.854, 8.743], [3.943, 8.838, 6.338], [3.249, 7.71, 10.472], [4.949, 4.838, 6.344], [9.442, 6.289, 11.827], [9.481, 3.463, 7.442], [6.614, 1.457, 5.546], [8.233, 0.871, 7.524], [0.058, 4.29, 5.156], [7.432, 10.185, 9.798], [2.719, 2.817, 12.299], [4.17, 7.986, 9.171], [1.112, 4.947, 7.524], [1.286, 8.006, 5.876], [10.112, 4.825, 9.715], [3.707, 1.94, 10.082], [4.82, 10.1, 5.911], [6.773, 6.34, 7.309], [4.852, 7.088, 15.335], [10.031, 7.771, 9.705], [9.26, 3.594, 5.825], [5.319, 1.043, 6.401], [2.752, 2.905, 9.175], [3.406, 1.447, 14.611], [2.984, 1.435, 11.452], [9.29, 6.03, 7.507], [9.034, 8.709, 5.798], [0.013, 8.662, 5.148], [8.076, 6.075, 6.425], [2.578, 8.879, 5.488], [1.52, 6.485, 5.399], [8.101, 0.973, 5.901], [5.472, 8.676, 9.805], [3.5, 6.995, 11.94], [9.318, 7.79, 11.182], [9.785, 1.722, 10.316], [3.565, 8.89, 7.917], [4.25, 2.17, 6.005], [3.717, 0.317, 12.272], [7.904, 1.535, 12.288], [6.415, 5.073, 22.713], [6.79, 8.503, 16.343], [3.702, 5.31, 22.813], [3.856, 8.319, 19.137], [2.48, 2.648, 17.299], [5.35, 4.765, 16.221], [-0.176, 4.836, 17.209], [3.819, 1.408, 22.853], [7.726, -0.041, 22.855], [5.16, 1.742, 16.851], [4.297, 3.14, 19.301], [8.944, 8.356, 19.047], [10.529, 0.637, 13.925], [6.484, 7.001, 22.027], [0.92, 3.266, 21.244], [4.781, 7.023, 23.246], [10.0, 3.191, 22.832], [7.745, 9.877, 18.444], [2.409, 6.54, 19.78], [8.841, 1.458, 14.079], [7.787, 5.035, 17.007], [1.098, 10.039, 17.826], [7.724, 1.075, 20.52], [2.714, 5.343, 17.17], [9.077, 8.781, 22.648], [1.612, 3.913, 19.447], [6.292, 6.558, 16.924], [2.466, 8.378, 17.759], [8.94, 1.101, 18.878], [7.543, 7.759, 23.42], [7.83, 5.883, 20.882], [8.693, 4.81, 22.407], [5.21, 1.657, 21.42], [0.626, 3.187, 17.848], [2.233, 1.817, 21.771], [4.413, 5.097, 20.998], [2.149, 0.553, 19.33], [1.848, 4.723, 22.25], [2.497, 10.2, 23.012], [8.002, 8.714, 20.938], [5.904, 3.579, 21.265], [9.334, 3.115, 18.839], [2.829, 9.06, 20.718], [6.89, 3.943, 19.595], [9.776, 6.47, 22.893], [3.692, 8.637, 22.482], [6.441, -0.062, 16.967], [3.771, 1.447, 18.383], [4.15, 3.358, 23.328], [5.01, 10.218, 22.973], [7.538, 2.997, 22.311], [7.25, 0.536, 14.897], [10.134, 6.759, 19.547], [8.496, 5.052, 19.114], [8.823, 3.252, 14.902], [8.904, 1.502, 22.19], [0.033, 1.226, 17.432], [-0.275, 0.053, 22.8], [4.858, 6.661, 18.462], [5.329, 5.367, 14.138], [6.346, -0.183, 21.347], [3.499, 5.002, 18.981], [-0.208, 9.972, 19.512], [2.396, 7.051, 22.708], [1.206, -0.079, 21.279], [3.361, 5.08, 14.32], [0.812, 6.528, 21.501], [5.317, 8.472, 21.08], [-0.173, 1.592, 20.701], [9.973, 4.713, 20.839], [0.354, 8.497, 21.616], [4.932, 10.068, 18.587], [-0.248, 8.552, 17.447], [2.6, 7.046, 15.07], [3.603, 3.401, 15.66], [6.24, 9.711, 12.264], [5.664, 3.297, 14.133], [9.273, 5.444, 15.306], [5.448, 1.112, 13.506], [6.905, 3.167, 16.252], [7.649, 6.946, 18.458], [7.717, 1.505, 17.326], [6.25, 8.376, 14.185], [7.198, 6.276, 14.614], [4.993, 6.953, 12.647], [1.291, 9.701, 12.903], [0.544, 6.64, 15.454], [0.969, 6.659, 17.778], [2.313, 9.383, 14.826], [4.892, 9.996, 15.141], [3.217, 5.413, 11.772], [2.849, 0.227, 16.873]]}, "run_times": ["melt and quench of 2 cells with the learned potential PET-MAD, 64 runs (164 atoms): 2,638 to 8,267 s each on 4 vCPUs (AMD EPYC, Intel Xeon).", "r²SCAN relaxation, 128 runs (164 atoms): 107 to 719 s each on 16 vCPUs (AMD EPYC, Intel Xeon).", "HSE06 single point, 4 runs (164 atoms): 399 to 619 s each on 16 vCPUs (AMD EPYC, Intel Xeon)."]}